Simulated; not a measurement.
{"formula": "ErSi2", "space_group": "I4_1/amd", "property": "relaxed structure and formation energy", "method": {"name": "r²SCAN", "program": "our DFT code", "known_error": "On compounds of trivalent lanthanides with 4f in the core in our tests, it missed measured volumes by 1.5% and five formation enthalpies by 0.1 eV per atom on average. Its competing phases and elements may have used one too. Put on one zero, their energies agreed within 0.13 meV per atom in nine of ten, but about one magnetic run in fifty ended in another state."}, "notes": ["A learned potential took the relaxation's first steps, and DFT finished it. No distortion of lower symmetry was looked for, except any that an order of spins or orbitals brings, so the crystal may be unstable against one.", "The hull is built from a list of measured and predicted phases of these elements, in the same method. Most of those were relaxed by a learned potential and then loosely by DFT, which in a few left the potential's cell as it was.", "The states at the Fermi level are averaged over about 0.1 eV.", "Er is calculated as trivalent, with its 4f electrons held in the core, so their moment and levels are left out. Its PAW file is pslibrary's, regenerated with an added f projector that was set by agreement with VASP.", "Holding 4f in the core leaves false steps in formation energy from one lanthanide to the next. The energy above the hull mostly cancels these steps. A frozen 4f shell overstates the lanthanides' contraction. In our r²SCAN tests against measured cells, insulators' volumes were typically 2% too large with Pr or Nd and 1 to 2% too small with Dy to Tm, against 0.5% too large with Y, La or Lu."], "values": {"formation_energy_eV_per_atom": -0.536, "energy_above_hull_meV_per_atom": 96, "band_gap_eV": 0.0, "states_at_fermi_level_per_eV_per_atom": 0.37, "unenhanced_sommerfeld_coefficient_mJ_per_K2_per_mol_of_atoms": 0.87, "density_g_per_cm3": 6.62, "volume_Å3_per_atom": 18.68, "magnetic_order_without_4f_moments": "none", "dimensions_of_bonding": 3, "is_polar": false, "nearest_neighbours_Å": {"Si–Si": 2.34, "Er–Si": 3.0}, "neighbours": {"Er": "12 Si (8 at 3.00 and 4 at 3.18 Å)", "Si": "3 Si (2 at 2.34 and 1 at 2.41 Å) and 6 Er (4 at 3.00 and 2 at 3.18 Å)"}, "shortest_distances_of_other_pairs_Å": {"Er–Er": 3.88}, "lowest_mixture_of_other_formulas": [{"formula": "Er10Si17", "space_group": "Imm2", "share_of_atoms": 0.9, "formation_energy_eV_per_atom": -0.702, "structure_is_by_analogy": true}, {"formula": "Si", "share_of_atoms": 0.1}], "energy_above_that_mixture_meV_per_atom": 96}, "measured": ["Measured on ErSi2 (P6/mmm): density 7.257 g/cm³ (X-ray).", "Measured on ErSi2 (P6/mmm): density 7.31 g/cm³ (X-ray density)."], "structure": {"origin_choice": 2, "cell": {"a": 3.883, "c": 14.868}, "sites": [["Er", "4a", 0, 0.75, 0.125], ["Si", "8e", 0, 0.25, 0.294]], "relaxed_in": "r²SCAN", "before_relaxation": {"source": "a calculated one from the Alexandria database", "space_group": "I4_1/amd", "origin_choice": 2, "cell": {"a": 3.928, "c": 14.695}, "sites": [["Er", "4a", 0, 0.75, 0.125], ["Si", "8e", 0, 0.25, 0.2936]]}}, "notes_on_the_results": {"notes": ["The formation energy is relative to hcp Er (taken without spin, though weak 5d moments would lower it by about 20 meV per atom) and diamond Si.", "Another structure of this formula, one built by analogy with a form of ErSn₂, in space group Cmcm, lies 15 meV per atom above the crystal.", "The relaxed crystal is itself among the listed phases, one from the Materials Project, and the Materials Project or the COD lists a sample in its space group.", "No lower state came from starting with parallel spins."]}, "run_times": {"relaxation_and_ground_state": ["The learned potential PET-OMat, first guess at the structure, which DFT may not use (6 atoms): 7 s on 4 vCPUs (Intel Xeon).", "Our DFT code, r²SCAN single point, 5 runs (6 atoms): from 7 s (72 k-points, spin-polarised) to 11 s (800 k-points) on 4 vCPUs (AMD EPYC), summing to 44 s.", "Our DFT code, r²SCAN relaxation (6 atoms, 400 k-points, 5 steps): 12 s on 4 vCPUs (AMD EPYC).", "Our DFT code, r²SCAN relaxation (6 atoms, 800 k-points, 5 steps): 7 s on 16 vCPUs (AMD EPYC).", "Our DFT code, r²SCAN single point with band energies (6 atoms, 400 k-points, bands at 172 k-points): 12 s on 4 vCPUs (AMD EPYC).", "Together these used 6.9 vCPU-minutes."]}}